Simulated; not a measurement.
{"material": "amorphous SiO₂/largely crystalline HfO₂ with an oxide layer of 50% B and 50% Ca", "family": "dipole layers between amorphous silica and largely crystalline hafnia", "design": {"dopant": "Ca", "codopant": "B", "share": 50}, "added_cations_1e14_per_cm2": {"B": 3.63, "Ca": 3.63}, "method": "Learned potentials made this structure. NEP89 quenched the two films, and PET-MAD relaxed them, and then, with every mass set to 25 u, melted the middle of the stack at 5000 K, held it at 3200 K for 4.5 ps, cooled it to 1400 K in 9 ps and then to 100 K, and relaxed it. r²SCAN at 500 eV (PAW, Γ point, dipole correction) then relaxed it for up to 12 steps, towards 0.12 eV/Å. Atoms tagged 0 stayed where the potentials put them, and those tagged 2 moved as one body. The undoped stacks' and crystalline oxides' values were calculated beforehand in the DFT code, with the same PAW files. A threshold shift is the vacuum step of a blank, which is the same stack with a layer of HfO₂, less this stack's.", "check_against_measurements": "This method missed its check: for six elements, differences between mean shifts were 0.32 V off, where 0.25 was allowed and predicting no change gives 0.44. That supports a large change's direction, and not its size. The other quantities are unchecked. No measured shift was compared for B. No measured shift was compared for Ca.", "limits": "There is no silicon channel, gate metal or fixed charge, and the layer was put at the interface by hand. The potentials have no explicit long-range electrostatics. PET-MAD's energies favour large dipoles more than r²SCAN's do, so it probably exaggerates differences between layers. The slab's free faces can set its gap. The melt's height is fixed by an assumed volume for each oxide, which the added thickness mostly repeats.", "note": "This is one small glass. Its step scatters from glass to glass by 0.6 to 1.2 V, depending on the layer, so only the mean of many is a prediction. A state's shares are as the DFT code divides it among the atoms, and another division would give other shares.", "zero_of_the_shifts": "The blank only adds HfO₂ to HfO₂, which should shift nothing, yet its vacuum step lies 0.26 ± 0.05 V from that of the stack with no layer, for an unknown cause. So the zero of these shifts is unsure by about that much, and those from the blank were mostly more negative than the measured ones.", "threshold_shift_of_all_cells_V": {"mean": -0.657, "standard_error": 0.076, "cells": 128, "mean_from_the_stack_with_no_layer": -0.392}, "r2SCAN": {"vacuum_step_hafnia_less_silica_eV": 1.516, "slab_gap_eV": 1.969, "highest_filled_state_shares": {"O": 0.94, "Si": 0.0, "Hf": 0.04, "Ca": 0.01, "B": 0.01}, "lowest_empty_state_shares": {"O": 0.6, "Si": 0.4, "Hf": 0.0, "Ca": 0.0, "B": 0.0}, "threshold_shift_V": -3.161, "largest_force_left_eV_per_angstrom": 0.104, "dopants": {"B": {"effective_coordination_number": 3.15, "oxygen_bond_angstrom": 1.404, "share_of_its_oxygens_on_Si": 0.23, "share_of_its_oxygens_on_Hf": 0.62}, "Ca": {"effective_coordination_number": 4.12, "oxygen_bond_angstrom": 2.281, "share_of_its_oxygens_on_Si": 0.47, "share_of_its_oxygens_on_Hf": 0.6}}, "Si_O_Si_bridges": 42, "oxygens_on_one_Si": 12, "O_O_bonds": 0}, "structure_from_the_learned_potentials": {"cell_angstrom": [10.5, 10.5, 28.0], "elements": "O Si Si O O Si Si O O Si O O Si O O O O O Si O O O O O O O O O Si O O Si O O O Si Si O O O Si O O O Si O O Si O O Si Si Si O Si O O O O Si O O Si Si Si O Si Si O O O O O O Hf O Hf Hf O O O O Hf Hf O Hf O O O O O O Hf Hf O O Hf Hf O O Hf O O Hf Hf O O O O Hf Hf O O Hf O O Hf O O O O O Hf O O Hf O Hf O Hf O O O O Hf O O O Hf O O O O Hf O Ca O O O Ca O B O O O Ca B B B O O Ca", "tags": "011101000001011010001111010101010000000011110111101000111001010111011001112211222121221112221211221122122221111211211122121212111222221211221121111111111111111111", "positions_angstrom": [[0.079, 10.281, 7.418], [9.91, 2.587, 10.061], [7.077, 5.822, 10.514], [0.708, 3.528, 9.571], [1.404, 2.57, 7.214], [7.138, 3.552, 8.78], [5.028, 10.358, 6.782], [2.867, 2.865, 5.104], [10.083, 4.404, 7.438], [9.795, 4.608, 5.826], [2.537, 8.238, 8.186], [8.575, 3.122, 9.374], [1.362, 2.436, 5.593], [8.828, 6.708, 15.248], [3.518, 9.288, 10.331], [9.0, 10.304, 5.259], [7.225, 7.435, 10.215], [5.268, 10.115, 8.361], [1.043, 3.939, 8.014], [8.203, 4.44, 5.475], [8.785, 9.223, 9.147], [6.027, 2.798, 9.635], [7.563, 9.613, 14.461], [0.953, 9.315, 9.827], [4.459, 1.349, 6.479], [3.048, 3.745, 16.317], [0.972, 0.906, 5.202], [5.642, 5.608, 11.282], [0.024, 10.211, 5.78], [2.135, 0.281, 12.017], [4.045, 9.175, 6.249], [4.75, 2.189, 10.354], [6.815, 3.069, 7.258], [0.403, 8.743, 5.259], [2.076, 5.134, 7.619], [9.358, 0.05, 8.47], [3.682, 5.298, 7.841], [0.218, 3.483, 5.066], [10.279, 6.094, 5.376], [7.656, 1.917, 5.139], [4.156, 5.01, 11.054], [9.92, 9.006, 13.372], [8.217, 5.253, 11.444], [0.296, 2.392, 13.874], [0.621, 7.326, 5.999], [3.85, 5.312, 9.448], [4.108, 3.341, 11.254], [4.421, 10.482, 9.729], [5.258, 0.718, 10.963], [2.228, 7.192, 5.789], [3.23, 4.085, 17.94], [4.264, 2.882, 5.95], [7.805, 0.562, 6.004], [8.265, 0.832, 7.549], [8.548, 9.909, 13.242], [3.668, 1.42, 9.354], [6.983, 5.143, 9.007], [6.435, 10.212, 6.0], [4.238, 3.925, 7.207], [0.085, 7.836, 12.459], [4.31, 6.599, 7.087], [9.72, 7.713, 11.075], [3.308, 7.849, 6.798], [2.085, 9.495, 11.132], [1.005, 8.54, 8.467], [10.003, 1.05, 9.553], [7.058, 3.302, 5.687], [8.379, 8.482, 10.584], [1.617, 8.208, 12.017], [5.545, 3.432, 5.07], [0.199, 7.421, 7.584], [10.04, 2.642, 11.677], [1.553, 7.582, 18.961], [3.098, 5.486, 12.128], [4.166, 3.818, 21.408], [0.284, 3.821, 22.883], [5.582, 8.997, 18.65], [5.896, 5.583, 18.68], [5.581, 5.573, 20.926], [3.052, 5.568, 21.12], [2.726, 0.317, 22.931], [9.508, 7.431, 19.406], [6.83, 2.067, 22.509], [0.104, 5.798, 18.708], [8.303, 5.568, 21.121], [6.83, 9.067, 22.509], [6.585, 5.956, 16.718], [4.99, 1.644, 17.186], [0.068, 4.657, 16.6], [7.975, 7.316, 22.933], [5.535, 3.821, 22.881], [5.579, 2.071, 20.923], [3.301, 0.623, 17.466], [1.581, 9.066, 22.51], [8.003, 1.581, 17.797], [9.953, 3.72, 19.21], [1.58, 5.567, 22.511], [4.167, 7.318, 21.41], [2.261, 6.958, 15.828], [2.047, 5.154, 18.399], [1.58, 2.067, 22.509], [0.285, 0.321, 22.882], [7.046, 10.436, 18.97], [9.418, 3.818, 21.409], [9.417, 7.32, 21.409], [0.284, 7.322, 22.885], [0.33, 2.072, 20.925], [10.359, 2.23, 16.987], [6.863, 7.425, 18.735], [0.366, 6.255, 15.389], [8.209, 7.441, 17.06], [3.053, 9.067, 21.121], [1.471, 4.645, 14.48], [8.701, 3.596, 17.399], [7.976, 0.317, 22.932], [4.37, 3.835, 19.181], [0.099, 9.017, 18.71], [7.93, 9.497, 11.757], [2.725, 7.315, 22.933], [3.052, 2.07, 21.12], [2.402, 2.514, 18.3], [8.302, 9.069, 21.121], [1.269, 2.963, 15.66], [2.726, 3.817, 22.934], [4.43, 7.295, 19.273], [9.416, 0.319, 21.408], [2.386, 1.157, 15.703], [6.089, 1.859, 18.767], [4.47, 0.327, 19.298], [4.166, 0.319, 21.408], [5.534, 0.322, 22.882], [0.332, 5.572, 20.926], [8.303, 2.069, 21.119], [5.534, 7.321, 22.884], [2.999, 7.169, 17.72], [0.331, 9.071, 20.925], [10.4, 7.444, 17.108], [9.534, 0.407, 19.298], [6.831, 5.567, 22.51], [5.581, 9.071, 20.926], [3.823, 9.082, 17.433], [6.91, 3.766, 18.575], [7.976, 3.817, 22.933], [0.566, 1.899, 18.832], [0.094, 6.432, 13.234], [3.405, 0.199, 13.941], [8.878, 9.543, 17.584], [1.471, 0.067, 18.411], [5.919, 5.158, 14.575], [1.105, 4.498, 12.345], [6.55, 8.835, 16.516], [6.36, 9.456, 15.267], [5.19, 9.859, 14.785], [7.679, 4.065, 15.716], [9.024, 0.959, 13.087], [7.973, 5.363, 13.598], [8.322, 0.215, 18.306], [9.975, 1.922, 12.931], [6.653, 5.024, 15.701], [8.695, 5.582, 17.981], [4.252, 5.504, 17.428], [3.666, 5.413, 14.77]]}, "structure_after_r2SCAN": {"cell_angstrom": [10.5, 10.5, 28.0], "elements": "O Si Si O O Si Si O O Si O O Si O O O O O Si O O O O O O O O O Si O O Si O O O Si Si O O O Si O O O Si O O Si O O Si Si Si O Si O O O O Si O O Si Si Si O Si Si O O O O O O Hf O Hf Hf O O O O Hf Hf O Hf O O O O O O Hf Hf O O Hf Hf O O Hf O O Hf Hf O O O O Hf Hf O O Hf O O Hf O O O O O Hf O O Hf O Hf O Hf O O O O Hf O O O Hf O O O O Hf O Ca O O O Ca O B O O O Ca B B B O O Ca", "tags": "011101000001011010001111010101010000000011110111101000111001010111011001112211222121221112221211221122122221111211211122121212111222221211221121111111111111111111", "positions_angstrom": [[0.079, 10.281, 7.418], [9.886, 2.607, 10.032], [7.072, 5.85, 10.408], [0.712, 3.523, 9.558], [1.404, 2.57, 7.214], [7.136, 3.578, 8.765], [5.028, 10.358, 6.782], [2.867, 2.865, 5.104], [10.083, 4.404, 7.438], [9.795, 4.608, 5.826], [2.537, 8.238, 8.186], [8.585, 3.148, 9.296], [1.362, 2.436, 5.593], [8.826, 6.773, 15.022], [3.524, 9.313, 10.286], [9.0, 10.304, 5.259], [7.205, 7.462, 10.135], [5.268, 10.115, 8.361], [1.043, 3.939, 8.014], [8.203, 4.44, 5.475], [8.779, 9.198, 9.05], [6.055, 2.825, 9.653], [7.61, 9.612, 14.315], [0.963, 9.405, 9.769], [4.459, 1.349, 6.479], [3.131, 3.823, 16.059], [0.972, 0.906, 5.202], [5.664, 5.621, 11.203], [0.024, 10.211, 5.78], [2.123, 0.346, 11.914], [4.045, 9.175, 6.249], [4.769, 2.217, 10.357], [6.815, 3.069, 7.258], [0.403, 8.743, 5.259], [2.076, 5.134, 7.619], [9.358, 0.05, 8.47], [3.682, 5.298, 7.841], [0.218, 3.483, 5.066], [10.279, 6.094, 5.376], [7.656, 1.917, 5.139], [4.173, 5.036, 11.036], [9.962, 8.992, 13.211], [8.248, 5.256, 11.259], [0.38, 2.422, 13.737], [0.621, 7.326, 5.999], [3.848, 5.303, 9.43], [4.123, 3.366, 11.253], [4.427, 10.514, 9.722], [5.262, 0.742, 10.956], [2.228, 7.192, 5.789], [3.228, 4.202, 17.674], [4.264, 2.882, 5.95], [7.805, 0.562, 6.004], [8.265, 0.832, 7.549], [8.603, 9.914, 13.127], [3.702, 1.462, 9.332], [6.944, 5.171, 8.899], [6.435, 10.212, 6.0], [4.238, 3.925, 7.207], [0.104, 7.814, 12.306], [4.31, 6.599, 7.087], [9.754, 7.711, 10.906], [3.308, 7.849, 6.798], [2.087, 9.535, 11.077], [1.002, 8.531, 8.475], [9.976, 1.061, 9.549], [7.058, 3.302, 5.687], [8.388, 8.475, 10.492], [1.638, 8.21, 11.895], [5.545, 3.432, 5.07], [0.199, 7.421, 7.584], [9.964, 2.694, 11.628], [1.518, 7.679, 18.707], [3.098, 5.545, 12.058], [4.127, 3.913, 21.15], [0.245, 3.916, 22.624], [5.57, 9.078, 18.422], [5.864, 5.674, 18.445], [5.542, 5.668, 20.667], [3.013, 5.663, 20.862], [2.687, 0.412, 22.672], [9.467, 7.53, 19.131], [6.79, 2.162, 22.25], [0.093, 5.876, 18.487], [8.264, 5.663, 20.862], [6.791, 9.162, 22.25], [6.577, 6.024, 16.489], [4.964, 1.738, 16.946], [0.075, 4.733, 16.416], [7.936, 7.412, 22.674], [5.496, 3.916, 22.622], [5.54, 2.166, 20.665], [3.281, 0.699, 17.277], [1.542, 9.161, 22.252], [7.96, 1.663, 17.526], [9.925, 3.803, 18.961], [1.541, 5.662, 22.253], [4.128, 7.413, 21.151], [2.235, 7.063, 15.59], [2.041, 5.269, 18.128], [1.541, 2.162, 22.25], [0.246, 0.416, 22.624], [7.019, 10.524, 18.718], [9.379, 3.913, 21.15], [9.378, 7.415, 21.15], [0.245, 7.418, 22.626], [0.291, 2.167, 20.667], [10.312, 2.296, 16.758], [6.836, 7.498, 18.508], [0.355, 6.32, 15.214], [8.204, 7.517, 16.863], [3.014, 9.162, 20.862], [1.483, 4.695, 14.336], [8.668, 3.668, 17.178], [7.937, 0.412, 22.673], [4.335, 3.924, 18.909], [0.071, 9.114, 18.466], [7.983, 9.536, 11.627], [2.686, 7.41, 22.675], [3.013, 2.165, 20.861], [2.318, 2.652, 17.978], [8.263, 9.164, 20.862], [1.314, 3.033, 15.55], [2.687, 3.912, 22.676], [4.398, 7.39, 19.018], [9.377, 0.414, 21.149], [2.397, 1.226, 15.5], [6.064, 1.945, 18.52], [4.446, 0.428, 19.047], [4.126, 0.414, 21.149], [5.495, 0.417, 22.623], [0.292, 5.668, 20.668], [8.264, 2.164, 20.86], [5.495, 7.416, 22.626], [2.976, 7.282, 17.489], [0.292, 9.166, 20.666], [10.383, 7.54, 16.854], [9.491, 0.503, 19.035], [6.792, 5.662, 22.252], [5.542, 9.166, 20.667], [3.812, 9.184, 17.185], [6.89, 3.857, 18.341], [7.937, 3.912, 22.675], [0.524, 1.981, 18.602], [0.079, 6.396, 13.031], [3.47, 0.32, 13.799], [8.85, 9.633, 17.326], [1.457, 0.166, 18.206], [5.927, 5.247, 14.332], [1.129, 4.453, 12.266], [6.512, 8.881, 16.315], [6.373, 9.489, 15.07], [5.243, 9.908, 14.515], [7.676, 4.149, 15.463], [9.091, 0.955, 13.019], [8.012, 5.399, 13.437], [8.294, 0.301, 18.045], [10.009, 1.939, 12.864], [6.646, 5.108, 15.468], [8.693, 5.664, 17.734], [4.232, 5.629, 17.164], [3.68, 5.52, 14.608]]}, "run_times": ["melt and quench of 2 cells with the learned potential PET-MAD, 64 runs (162 atoms): 2,116 to 6,489 s each on 4 vCPUs (AMD EPYC, Intel Xeon).", "r²SCAN relaxation, 128 runs (162 atoms): 113 to 1,052 s each on 16 vCPUs (AMD EPYC, Intel Xeon).", "HSE06 single point, 4 runs (162 atoms): 430 to 796 s each on 16 vCPUs (AMD EPYC, Intel Xeon)."]}